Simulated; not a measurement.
{"formula": "BiPO4", "space_group": "P2_1/m", "property": "Seebeck coefficient against doping and temperature", "of": {"carriers": "electrons"}, "method": {"name": "Boltzmann equation at a constant relaxation time, on HSE06's bands with spin–orbit coupling, as our own script fitted them to its levels and r²SCAN's", "program": "The DFT code and BoltzTraP2 26.3.1"}, "notes": ["BoltzTraP2 interpolated the bands from 544 k-points that symmetry leaves distinct, and misses further points near the edges by about 1 meV.", "Each mass is that of one parabolic band with as many electrons and the same conductivity or Seebeck coefficient.", "The values without an axis are for grains of all orientations side by side. In so low a symmetry the axes are the conductivity's principal ones, which are found anew at each doping and temperature.", "While one sign of carrier conducts, the coefficient depends on how the relaxation time changes with energy, and not on its length. The second set of values has scattering in proportion to the density of states, which in doped crystals missed measurements by more, nearly always falling short, and sometimes had the wrong sign.", "Doping only moves the Fermi level in the static crystal's bands, which is crude at 10²¹ per cm³. Phonon drag and polarons are left out, and whether the crystal can be so doped or so heated isn't calculated.", "The remaining notes are on the crystal's structure and ground state.", "With spin–orbit coupling a gap in r²SCAN is usually too narrow, so it needn't be nearer the real one than the gap without."], "caution": "Some of these results are doubtful; see the notes after them.", "structure": {"cell": {"a": 4.729, "b": 7.104, "c": 4.883, "beta": 96.69}, "sites": [["Bi", "2e", 0.1628, 0.25, 0.1396], ["P", "2e", 0.6934, 0.25, 0.6258], ["O", "2e", 0.3676, 0.25, 0.6048], ["O", "2e", 0.764, 0.25, 0.3238], ["O", "4f", 0.174, 0.5801, 0.2095]], "relaxed_in": "r²SCAN", "starting_structure": "a measured one from the Crystallography Open Database"}, "values": {"net_doping_per_cm3": [1e+18, 1e+19, 1e+20, 1e+21], "seebeck_coefficient_microvolt_per_K": {"300 K": [-653, -456, -270, -118], "600 K": [-755, -557, -360, -172], "900 K": [-793, -594, -396, -200]}, "seebeck_coefficient_with_scattering_by_density_of_states_microvolt_per_K": {"300 K": [-536, -339, -157, -70], "600 K": [-680, -482, -290, -137], "900 K": [-750, -551, -355, -176]}, "seebeck_coefficient_by_axis_microvolt_per_K": {"best conducting": {"300 K": [-649, -453, -270, -129], "600 K": [-764, -566, -369, -178], "900 K": [-795, -597, -398, -199]}, "second": {"300 K": [-655, -457, -265, -94], "600 K": [-732, -533, -336, -149], "900 K": [-778, -580, -382, -191]}, "third": {"300 K": [-677, -479, -282, -99], "600 K": [-756, -558, -360, -172], "900 K": [-817, -618, -421, -232]}}, "conductivity_over_relaxation_time_1e18_per_ohm_m_s": {"300 K": [0.021, 0.21, 2.0, 16], "600 K": [0.016, 0.16, 1.6, 14], "900 K": [0.014, 0.14, 1.4, 13]}, "conductivity_over_relaxation_time_by_axis_1e18_per_ohm_m_s": {"best conducting": {"300 K": [0.042, 0.42, 4.0, 34], "600 K": [0.033, 0.33, 3.3, 31], "900 K": [0.029, 0.29, 2.9, 27]}, "second": {"300 K": [0.018, 0.18, 1.7, 12], "600 K": [0.012, 0.12, 1.2, 9.4], "900 K": [0.0092, 0.092, 0.9, 8.0]}, "third": {"300 K": [0.0043, 0.043, 0.44, 3.6], "600 K": [0.0034, 0.034, 0.33, 3.0], "900 K": [0.003, 0.03, 0.3, 2.8]}}, "fermi_level_above_the_conduction_band_bottom_eV": {"300 K": [-0.12, -0.06, 0.0, 0.09], "600 K": [-0.32, -0.2, -0.08, 0.06], "900 K": [-0.54, -0.36, -0.18, 0.02]}, "conductivity_mass_in_electron_masses": {"300 K": [1.3, 1.3, 1.4, 1.7], "600 K": [1.8, 1.8, 1.8, 2.0], "900 K": [2.1, 2.1, 2.1, 2.2]}, "seebeck_mass_in_electron_masses": {"300 K": [3.4, 3.5, 3.7, 4.4], "600 K": [3.8, 3.8, 3.8, 3.7], "900 K": [3.4, 3.4, 3.4, 3.2]}, "highest_power_factor_over_relaxation_time_1e10_W_per_m_K2_s": {"300 K": 24, "600 K": 42, "900 K": 51}, "doping_at_that_power_factor_per_cm3": {"300 K": 7e+20, "600 K": 1e+21, "900 K": 1e+21}, "seebeck_coefficient_at_that_power_factor_microvolt_per_K": {"300 K": -142, "600 K": -175, "900 K": -200}, "gap_of_these_bands_eV": 4.64}, "ground_state": {"method": "r²SCAN", "program": "dft", "energy_above_hull_meV_per_atom": 0, "magnetic_order": "none"}, "notes_on_the_results": {"notes": ["The bands are r²SCAN's, corrected by a fit to HSE06's own levels at 56 k-points. Near the edges the fit misses a point that is left out of it by about 5 meV, on average.", "The bands have a gap of 4.64 eV, against a gap of 3.89 eV in r²SCAN with spin–orbit coupling.", "Within 0.3 eV of their bottom, the conduction bands have minima at the zone-boundary point k = (0, 0, 0.5) (one valley) and at a point near k = (0.45, 0.5, −0.17) (2 valleys, 0.04 eV higher). Here k is in the reciprocal axes of the conventional cell. Valleys with a barrier of under 15 meV between them count as one.", "The highest power factor is sought among the dopings of 10¹⁷ to 10²¹ per cm³ that give the coefficient the carriers' own sign, and leave the Fermi level within 0.5 eV of the gap. At 900 K it is still rising at one of those limits.", "The remaining notes are on the crystal's structure and ground state.", "Without spin–orbit coupling, a wide gap in r²SCAN of an oxide of Bi is typically within about 10% of the measured edge of absorption."], "on_the_method": {"known_error": "In our only tests with gaps over 1 eV in r²SCAN, on three oxides and TiCoSb, whose gaps reach 2.2 eV, it fell short of all 14 measured coefficients, typically by a third."}}, "run_times": {"this_property": ["r²SCAN+SOC single point with band energies, 7 runs (12 atoms, 60 k-points): from 9 s (bands at 11 k-points) to 27 s (bands at 139 k-points) on 16 vCPUs (AMD EPYC), summing to 2.1 min.", "Gaussian-process model of a hybrid's correction to the bands, 3 runs: 2 to 3 s each on 4 vCPUs (AMD EPYC), summing to 7 s.", "HSE06+SOC single point with band energies, 2 runs (12 atoms, 24 k-points, light settings): 84 s (bands at 20 k-points) and 1.9 min (bands at 25 k-points) on 16 vCPUs (AMD EPYC).", "BoltzTraP2, band interpolation and Boltzmann transport (12 atoms, 8 bands, 544 irreducible k-points): 6 s on 4 vCPUs (AMD EPYC).", "BoltzTraP2, band interpolation and search for valleys (12 atoms, 8 bands, 544 irreducible k-points): 4 s on 4 vCPUs (AMD EPYC).", "Together these used 88 vCPU-minutes."]}}